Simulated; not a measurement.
{"formula": "Cs2Ni3S4", "space_group": "P6_3/mmc", "property": "Seebeck coefficient against doping and temperature", "of": {"carriers": "electrons"}, "method": {"name": "Boltzmann equation at a constant relaxation time, on r²SCAN's bands with spin–orbit coupling and without rVV10", "program": "The DFT code and BoltzTraP2 26.3.1", "known_error": "In our only tests with gaps over 1 eV in r²SCAN, on three oxides and TiCoSb, whose gaps reach 2.2 eV, it fell short of all 14 measured coefficients, typically by a third. Our checks add no k-points between the lines that a note describes, so a value can occasionally be off by several times what they show, above all where many bands cross near an edge, as in a supercell."}, "notes": ["Each mass is that of one parabolic band with as many electrons and the same conductivity or Seebeck coefficient. Those are of the electrons alone, and count the undoped crystal's own among them.", "The values without an axis are for grains of all orientations side by side.", "While one sign of carrier conducts, the coefficient depends on how the relaxation time changes with energy, and not on its length. The second set of values has scattering in proportion to the density of states, which in doped crystals missed measurements by more, nearly always falling short, and sometimes had the wrong sign.", "The highest power factor is sought among the dopings of 10¹⁷ to 10²¹ per cm³ that give the coefficient the carriers' own sign, and leave the Fermi level within 0.5 eV of the gap.", "Doping only moves the Fermi level in the static crystal's bands, which is crude at 10²¹ per cm³. Phonon drag and polarons are left out, and whether the crystal can be so doped or so heated isn't calculated.", "The remaining notes are on the crystal's structure and ground state.", "The gap in r²SCAN+rVV10 is typically 20 to 30% too narrow, by our tests."], "caution": "Some of these results are doubtful; see the notes after them.", "values": {"net_doping_per_cm3": [1e+18, 1e+19, 1e+20, 1e+21], "seebeck_coefficient_microvolt_per_K": {"300 K": [-695, -497, -299, -110], "600 K": [-753, -555, -356, -158], "900 K": [-584, -575, -384, -184]}, "seebeck_coefficient_with_scattering_by_density_of_states_microvolt_per_K": {"300 K": [-674, -476, -280, -91], "600 K": [-732, -533, -335, -137], "900 K": [-586, -556, -364, -164]}, "seebeck_coefficient_by_axis_microvolt_per_K": {"a": {"300 K": [-697, -499, -301, -114], "600 K": [-758, -560, -361, -164], "900 K": [-568, -578, -389, -189]}, "c": {"300 K": [null, null, null, null], "600 K": [null, null, null, null], "900 K": [null, null, null, null]}}, "conductivity_over_relaxation_time_1e18_per_ohm_m_s": {"300 K": [0.021, 0.21, 2.1, 20], "600 K": [0.018, 0.18, 1.8, 16], "900 K": [0.033, 0.15, 1.4, 13]}, "conductivity_over_relaxation_time_by_axis_1e18_per_ohm_m_s": {"a": {"300 K": [0.026, 0.26, 2.5, 24], "600 K": [0.022, 0.22, 2.2, 21], "900 K": [0.043, 0.19, 1.8, 17]}, "c": {"300 K": [null, null, null, null], "600 K": [null, null, null, null], "900 K": [null, null, null, null]}}, "undoped_seebeck_coefficient_microvolt_per_K": {"600 K": -629, "900 K": -510}, "undoped_seebeck_coefficient_with_scattering_by_density_of_states_microvolt_per_K": {"600 K": -656, "900 K": -526}, "undoped_seebeck_coefficient_by_axis_microvolt_per_K": {"a": {"600 K": -563, "900 K": -480}, "c": {"600 K": null, "900 K": null}}, "undoped_conductivity_over_relaxation_time_1e18_per_ohm_m_s": {"600 K": 0.00048, "900 K": 0.026}, "undoped_conductivity_over_relaxation_time_by_axis_1e18_per_ohm_m_s": {"a": {"600 K": 0.00062, "900 K": 0.034}, "c": {"600 K": null, "900 K": null}}, "undoped_carriers_of_each_sign_per_cm3": {"600 K": 2.1e+16, "900 K": 1.5e+18}, "fermi_level_above_the_conduction_band_bottom_eV": {"300 K": [-0.15, -0.09, -0.03, 0.06], "600 K": [-0.35, -0.23, -0.11, 0.03], "900 K": [-0.51, -0.39, -0.21, -0.01]}, "conductivity_mass_in_electron_masses": {"300 K": [1.3, 1.3, 1.3, 1.4], "600 K": [1.6, 1.6, 1.6, 1.7], "900 K": [2.0, 2.0, 2.0, 2.2]}, "seebeck_mass_in_electron_masses": {"300 K": [4.8, 4.8, 4.7, 4.0], "600 K": [3.7, 3.7, 3.7, 3.3], "900 K": [3.1, 3.1, 3.1, 2.8]}, "highest_power_factor_over_relaxation_time_1e10_W_per_m_K2_s": {"300 K": 27, "600 K": 42, "900 K": 44}, "doping_at_that_power_factor_per_cm3": {"300 K": 5e+20, "600 K": 7e+20, "900 K": 9e+20}, "seebeck_coefficient_at_that_power_factor_microvolt_per_K": {"300 K": -170, "600 K": -185, "900 K": -194}, "gap_of_these_bands_eV": 1.13}, "structure": {"cell": {"a": 5.81, "c": 14.951}, "sites": [["Cs", "4f", "1/3", "2/3", 0.0877], ["Ni", "6h", 0.8337, 0.6674, 0.25], ["S", "4e", 0, 0, 0.1548], ["S", "4f", "1/3", "2/3", 0.6548]], "relaxed_in": "r²SCAN+rVV10", "starting_structure": "a calculated one from the Materials Project"}, "ground_state": {"method": "r²SCAN+rVV10", "program": "dft", "energy_above_hull_meV_per_atom": 0, "magnetic_order": "none"}, "notes_on_the_results": {"notes": ["The undoped crystal's own electrons and holes change the coefficient by 10 μV/K or more up to 10¹⁸ per cm³ at 900 K, and the second set's often at heavier doping and lower temperature too. Those values hang on the gap, and on giving electrons and holes the same relaxation time. r²SCAN usually makes a gap too narrow.", "The bands have a gap of 1.13 eV, against a gap of 1.13 eV without spin–orbit coupling.", "The sums count the calculated bands' states within 1.2 eV of the band edges, with BoltzTraP2's limit on the Fermi function's argument (fd._FD_XMAX) set to 60. For the second set, our script finds the mean squared velocity at each energy in bins of 0.005 meV, on up to eight randomly shifted k-meshes.", "BoltzTraP2 interpolated the bands from 140 k-points that symmetry leaves distinct, and misses further points near the edges by about 1 meV. The crystal's lattice planes lie up to 15.0 Å apart, so each k-point near a band edge was put on a line of 12 across the zone, at right angles to those planes. As a check, the sums were repeated with lines of half as many, and with a Fourier series that is smoother from one line to the next, each time with other random shifts. That changes the given tables of Seebeck coefficients and conductivities by 3% or less, with a coefficient's size taken as at least 86 μV/K and at most 500. Any that it changes by over 5%, or doesn't give, is null, as is an axis's coefficient wherever its conductivity is. So is any mass or power factor that rests on one, or itself changes by over 10%, or whose best doping isn't settled.", "The undoped values hang on the gap, and the coefficient above all on the assumption that electrons and holes have the same relaxation time. At 600 K they hold only for a perfect crystal, since a real one's defects can outnumber so few carriers. At 300 K so few carriers cross the gap that they aren't given."]}, "run_times": {"this_property": ["r²SCAN single point, 2 runs (18 atoms): 14 s (32 k-points) and 19 s (147 k-points) on 4 vCPUs (AMD EPYC).", "r²SCAN single point with band energies, 3 runs (18 atoms, 32 k-points): from 10 s (bands at 33 k-points) to 11 s (bands at 42 k-points) on 16 vCPUs (AMD EPYC), summing to 31 s.", "r²SCAN+SOC single point with band energies, 2 runs (18 atoms, 32 k-points): 25 s (bands at 16 k-points) and 55 s (bands at 96 k-points) on 16 vCPUs (AMD EPYC).", "r²SCAN+SOC single point with band energies (18 atoms, 32 k-points, bands at 74 k-points): 39 s on 16 vCPUs (Intel Xeon).", "BoltzTraP2, band interpolation and Boltzmann transport, 3 runs (18 atoms, 24 bands): from 11 s to 18 s (both of those: 140 irreducible k-points) on 4 vCPUs (AMD EPYC), summing to 46 s.", "Together these used 45 vCPU-minutes."]}}